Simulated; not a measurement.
{"formula": "Ba2AgAu3Sn4", "space_group": "P-4m2", "property": "orbital make-up of the electronic states", "method": {"name": "r²SCAN, with Löwdin's projections of the states", "program": "our DFT code", "known_error": "In our tests on 61 crystals, our DFT code and VASP agreed within 0.05 eV on a centre and 1 point on a share nine times in ten, but another choice of orbitals often changes a share by 10 to 60% of itself, and typically moves a centre by 0.1 eV, or by 0.3 for an early metal's d and 0.7 for a metal's p."}, "notes": ["Our DFT code projects the states on free atoms' orbitals, made orthogonal by Löwdin's method, and our own script averages over energy, so counts and shares are approximate.", "A shell's centre is the mean energy of the middle 80% of its filled states, over all its element's atoms, and its marks are the means around their 10% and 90% points. Its count includes its share of the bonds, so a formally empty shell has one too.", "Energies are from the Fermi level, and states are counted down to −12 eV, or −17 for Ba 5p, Sn 5s and Sn 5p. A shell may have gaps between its marks, so its centre is a mean and needn't be a level. Weight in a distant band can pull a mark far out, and the centre too.", "Densities of states are of both spins, and are converged to about 5%, except beside narrow peaks and in dips. Those at the Fermi level are averaged over about 0.1 eV, so beside a steep edge they take in its tail.", "The rest of the states lies in shells that aren't named, such as most elements' outer s, or in no orbital, as between the atoms. Most metals' empty p shells aren't projected on, so their neighbours' counts and shares take in part of that weight.", "The empty d shell of Ba is projected on for the shares, and not for the counts.", "The d shell of Ba is wide enough to take in part of the neighbours' states, so its weight at the Fermi level can be too high.", "These states are calculated without spin–orbit coupling, which would split Au 5d, Ba 5p and Sn 5p."], "values": {"filled_shells": {"Ba 5p": {"electrons_per_atom": 6.0, "centre_eV": -13.67, "lower_mark_eV": -13.8, "upper_mark_eV": -13.3}, "Ag 4d": {"electrons_per_atom": 9.8, "centre_eV": -4.96, "lower_mark_eV": -5.6, "upper_mark_eV": -4.1}, "Au 5d": {"electrons_per_atom": 9.7, "centre_eV": -4.83, "lower_mark_eV": -5.7, "upper_mark_eV": -3.6}, "Sn 5s": {"electrons_per_atom": 1.7, "centre_eV": -7.21, "lower_mark_eV": -9.3, "upper_mark_eV": -2.2}, "Sn 5p": {"electrons_per_atom": 3.2, "centre_eV": -2.66, "lower_mark_eV": -6.3, "upper_mark_eV": -0.4}}, "states_at_the_fermi_level_per_eV_per_atom": 0.41, "mean_states_per_eV_per_atom_in_ranges_from_the_fermi_level": {"−1.5 to 0 eV": 0.5, "−0.3 to 0 eV": 0.46, "0 to 0.3 eV": 0.38, "0 to 1.5 eV": 0.32}, "shares_at_the_fermi_level_percent": {"Sn 5p": 53, "Ba 5d": 21, "Au 5d": 8, "Sn 5s": 6, "Ag 4d": 2, "the rest": 10}, "states_at_the_fermi_level_per_eV_per_atom_of_its_element": {"Ba 5d": 0.43, "Ag 4d": 0.076, "Au 5d": 0.11, "Sn 5s": 0.064, "Sn 5p": 0.54}}, "structure": {"cell": {"a": 4.823, "c": 11.333}, "sites": [["Ba", "2g", 0, 0.5, 0.2441], ["Ag", "1a", 0, 0, 0], ["Au", "1b", 0.5, 0.5, 0], ["Au", "2g", 0, 0.5, 0.6303], ["Sn", "1c", 0.5, 0.5, 0.5], ["Sn", "1d", 0, 0, 0.5], ["Sn", "2g", 0, 0.5, 0.8736]], "relaxed_in": "r²SCAN", "starting_structure": "a calculated one from the Alexandria database"}, "ground_state": {"method": "r²SCAN", "program": "our DFT code", "energy_above_hull_meV_per_atom": 0, "magnetic_order": "none"}, "notes_on_the_results": {"notes": ["Within 1.5 eV of the Fermi level the density of states, per eV and atom and averaged over about 0.1 eV, is highest (0.62) at −0.85 eV. It stays above half of that from −2.48 to +0.78 eV, which reaches beyond those 1.5 eV. Within 1.5 eV of the Fermi level it is lowest (0.23) at the upper end of that range."]}, "run_times": {"this_property": ["Our DFT code, r²SCAN single point with density of states, 2 runs (10 atoms, 256 k-points, 1,176-point k-mesh for the density of states): 43 to 45 s each on 16 vCPUs (AMD EPYC).", "Of these, the runs added for the analysis of the shells (methods run: r²SCAN) used 12 vCPU-minutes.", "Of these, the runs added for the analysis of the Fermi level (methods run: r²SCAN) used 11 vCPU-minutes.", "A calculation may also rest on runs that weren't added for it."]}}